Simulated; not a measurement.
{"formula": "KAuS2", "space_group": "P4/mbm", "property": "electric field gradients and quadrupole couplings", "method": {"name": "r²SCAN+rVV10", "program": "dft", "known_error": "These runs use's own PAW data, which differ from the ground state's."}, "notes": ["The gradients are for atoms at rest. Vzz is the tensor's principal value of largest size. A coupling is the size of eQVzz/h, for the isotope's tabulated quadrupole moment Q (Stone, IAEA, INDC(NDS)-0833, 2021).", "Spin–orbit coupling is left out, which can move the gradients at and beside Au. In our tests it moved some heavy elements' by next to nothing, and Bi's in Bi₂Se₃ by over half.", "The remaining notes are on the crystal's structure and ground state.", "The gap in r²SCAN+rVV10 is typically 20 to 30% too narrow, by our tests."], "values": {"sites": {"K": {"Vzz_1e21_V_per_m2": 0.9, "asymmetry": 0.0, "isotope": "39K", "quadrupole_coupling_size_MHz": 1.31, "highest_NQR_line_MHz": 0.654}, "Au": {"Vzz_1e21_V_per_m2": 23.2, "asymmetry": 0.45, "Vzz_axis": "at right angles to c", "isotope": "197Au", "quadrupole_coupling_size_MHz": 307, "highest_NQR_line_MHz": 159}, "S": {"Vzz_1e21_V_per_m2": -17.4, "asymmetry": 0.19, "isotope": "33S", "quadrupole_coupling_size_MHz": 29.2, "highest_NQR_line_MHz": 14.7}}}, "structure": {"cell": {"a": 7.405, "c": 3.501}, "sites": [["K", "2a", 0, 0, 0], ["Au", "2d", 0, 0.5, 0], ["S", "4h", 0.1517, 0.6517, 0.5]], "relaxed_in": "r²SCAN+rVV10", "starting_structure": "a calculated one, made by putting other elements into a structure from the Materials Project or the Crystallography Open Database and relaxing it with the learned potential PET-OMat"}, "ground_state": {"method": "r²SCAN+rVV10", "program": "dft", "energy_above_hull_meV_per_atom": 0, "magnetic_order": "none"}, "notes_on_the_results": {"notes": ["By Löwdin's projections in the DFT code, Au's d orbitals hold 9.37 electrons, and dxy + dx²−y² − (dxz + dyz)/2 − dz² is −0.46, with z along the axis of Vzz. These counts move charge from anions to cations, so they compare only between sites with like neighbours, and to about 0.03 electron. A positive imbalance makes Vzz more positive, but uneven p orbitals, which aren't counted, often outweigh it.", "The gradient at Au is less sure than the known error says. Those of linear gold(I) were 11 to 38% too small, and those of square-planar gold(III) up to 1.9 mm/s off, most of all where the measured one is near zero."]}, "run_times": {"this_property": ["r²SCAN+rVV10 single point with electric field gradients (8 atoms, 192 k-points): 18 s on 4 vCPUs (Intel Xeon).", "r²SCAN+rVV10 single point (8 atoms, 192 k-points): 16 s on 4 vCPUs (Intel Xeon).", "Together these used 2.3 vCPU-minutes."]}}